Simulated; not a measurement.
{"formula": "Sc2Ti2CBi2", "space_group": "I4/mmm", "property": "plasma frequency and Fermi velocity", "method": {"name": "r²SCAN", "program": "The DFT code and BoltzTraP2 26.3.1", "known_error": "In our tests on 28 metals, its plasma frequencies missed the measured ones by 13% in the median and were mostly too high, most of all in the magnets Fe and FeSn, at 1.7 and 2.6 times the measured."}, "notes": ["BoltzTraP2 interpolated the bands from 808 irreducible k-points. The sums over the Fermi surface are at 300 K, without spin–orbit coupling, averaged over magnetic domains. The plasma frequency is Drude's, unscreened. All electrons are taken to have one mean free path λ, which isn't calculated. Correlations that make electrons heavier are left out.", "These are the figures of the magnetic order that is given, and can change much with that order."], "caution": "The crystal's structure or ground state is in some doubt; see the notes after the results.", "values": {"plasma_frequency_eV": 1.87, "rms_fermi_velocity_1e5_m_per_s": 2.24, "resistivity_times_mean_free_path_1e-16_ohm_m2": 33.8, "lowest_plasma_frequency_eV": 1.53, "highest_plasma_frequency_eV": 2.02, "resistivity_times_mean_free_path_along_best_axis_1e-16_ohm_m2": 29.5, "resistivity_times_mean_free_path_along_worst_axis_1e-16_ohm_m2": 47.4}, "structure": {"cell": {"a": 4.31, "c": 14.97}, "sites": [["Sc", "4e", 0, 0, 0.1501], ["Ti", "4c", 0, 0.5, 0], ["C", "2a", 0, 0, 0], ["Bi", "4e", 0, 0, 0.3556]], "relaxed_in": "r²SCAN", "starting_structure": "a calculated one from the Alexandria database"}, "ground_state": {"method": "r²SCAN", "program": "dft", "energy_above_hull_meV_per_atom": 88, "magnetic_order": "antiferromagnetic"}, "notes_on_the_results": {"notes": ["The plasma frequency is 2.02 eV in the ab plane and 1.53 along c, with a root mean square of 1.87. On their own k-mesh, these sums have 0.53 states per eV and atom at the Fermi level.", "The resistivity times λ is 29.5 × 10⁻¹⁶ Ω m² in the ab plane and 47.4 along c, with a harmonic mean of 33.8.", "The remaining notes are on the crystal's structure and ground state.", "Only some starts reach its moments, and DFT often gives such a metal moments that the real one lacks, so this one's may not be real."]}, "run_times": {"this_property": ["r²SCAN single point with band energies, 8 runs (14 atoms, 400 k-points, spin-polarised): from 46 s (bands at 62 k-points) to 94 s (bands at 320 k-points) on 16 vCPUs (AMD EPYC), summing to 8.8 min.", "BoltzTraP2, band interpolation and Boltzmann transport, 4 runs (14 atoms, 18 bands): from 4 s (62 irreducible k-points) to 7 s (808 irreducible k-points) on 4 vCPUs (AMD EPYC), summing to 20 s.", "Together these used 2.4 vCPU-hours."]}}